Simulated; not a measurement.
{"formula": "Rb2YBiS4", "space_group": "P2/m", "property": "band gap", "method": {"name": "HSE06, without phonons or spin–orbit coupling, but for the values that name the coupling", "program": "dft", "known_error": "In our tests on 56 compounds of Tl, Pb or Bi, HSE06 without spin–orbit coupling missed the measured gap by 0.5 eV on average, and was usually too wide."}, "notes": ["The change that spin–orbit coupling makes to the gap is from HSE06 made self-consistent with it.", "In our tests on 16 gaps under 4 eV, HSE06 with the coupling was 0.2 eV narrower than measured on average, and it can be 1 eV narrower in an ionic crystal.", "Coordinates of k are in the reciprocal axes of the conventional cell."], "values": {"band_gap_eV": 2.74, "gap_type": "indirect", "valence_top_at": "zone-boundary point k = (0, 0.5, 0.5)", "conduction_bottom_at": "zone-boundary point k = (0, 0, 0.5)", "least_direct_gap_eV": 2.98, "least_direct_gap_at": "zone-boundary point k = (0.5, 0, 0)", "band_gap_with_spin_orbit_eV": 2.21, "least_direct_gap_with_spin_orbit_eV": 2.38}, "structure": {"cell": {"a": 7.122, "b": 4.084, "c": 7.961, "beta": 107.08}, "sites": [["Rb", "1a", 0, 0, 0], ["Rb", "1e", 0.5, 0.5, 0], ["Y", "1f", 0, 0.5, 0.5], ["Bi", "1g", 0.5, 0, 0.5], ["S", "2m", 0.2252, 0, 0.6958], ["S", "2n", 0.2592, 0.5, 0.3001]], "relaxed_in": "r²SCAN+rVV10", "starting_structure": "a calculated one from the Alexandria database"}, "ground_state": {"method": "r²SCAN+rVV10", "program": "dft", "energy_above_hull_meV_per_atom": 0, "band_gap_eV": 2.39, "band_gap_with_spin_orbit_eV": 1.88, "magnetic_order": "none"}, "run_times": {"this_property": ["HSE06 single point with band energies (8 atoms, 50 k-points, bands at 7 k-points): 11 s on 16 vCPUs (AMD EPYC).", "HSE06 single point (8 atoms, 16 k-points): 7 s on 16 vCPUs (AMD EPYC).", "HSE06+SOC single point (8 atoms, 16 k-points): 19 s on 16 vCPUs (AMD EPYC).", "Together these used 9.9 vCPU-minutes."]}}